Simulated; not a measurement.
{"formula": "CsRb2NpCl6", "space_group": "P2_1/c", "property": "Mössbauer parameters", "of": {"nucleus": "237Np"}, "method": {"name": "r²SCAN", "program": "dft", "known_error": "In our tests its isomer shifts missed 6 measured ones by 6 mm/s on average, of a range of 92."}, "notes": ["The parameters are for atoms at rest. They are calculated with harder PAW data than usual. Velocities are for the γ ray of 59.54 keV. They are calculated without the U, on the structure and in the magnetic order that r²SCAN+U gave. The coupling is eQVzz, for the ground level's tabulated quadrupole moment Q of +3886 mb (Stone, IAEA, INDC(NDS)-0833, 2021).", "The isomer shift is against NpAl₂, from the density at the nucleus by a straight line that is fitted to the measured shifts of 6 sites. So few sites, of which only one is in a metal, make the known error itself unsure. The one of Np(VI) was missed by 16 mm/s when it was left out of the fit. We haven't compared this nucleus's calculated couplings with measured ones.", "Spin–orbit coupling is left out, which can move the gradients at and beside Np. In our tests it moved some heavy elements' by next to nothing, and Bi's in Bi₂Se₃ by over half.", "The gradients are those of the magnetic state, whose order, uneven filling of the orbitals or slight distortion can give a site a gradient or an asymmetry that the structure's symmetry forbids.", "The remaining notes are on the crystal's structure and ground state.", "The ground state's moments on neptunium are the spins alone, without the orbital moments that spin–orbit coupling brings. The real moments on neptunium, and their order, may be quite different, or they may vanish.", "r²SCAN+U can choose the wrong magnetic order, or give one to a crystal that really has none."], "caution": "The crystal's structure or ground state is in some doubt; see the notes after the results.", "values": {"sites": {"Np": {"isomer_shift_mm_per_s": 30, "quadrupole_coupling_mm_per_s": null}}}, "structure": {"cell": {"a": 7.85, "b": 8.565, "c": 13.992, "beta": 127.72}, "sites": [["Cs", "2a", 0, 0, 0], ["Rb", "4e", 0.2658, 0.0722, 0.7364], ["Np", "2d", 0.5, 0, 0.5], ["Cl", "4e", 0.1302, 0.0858, 0.2776], ["Cl", "4e", 0.2697, 0.6687, 0.053], ["Cl", "4e", 0.4416, 0.2374, 0.0938]], "relaxed_in": "r²SCAN+U (U = 1 eV on Np)", "starting_structure": "a calculated one from the Alexandria database"}, "ground_state": {"method": "r²SCAN+U", "program": "dft", "energy_above_hull_meV_per_atom": 31, "magnetic_order": "ferromagnetic", "kind_of_order_is_decided_in_this_method": false}, "notes_on_the_results": {"notes": ["At Np the calculation gives a quadrupole coupling eQVzz of +17.55 mm/s, from Vzz = +8.97 at 71° to its shortest bond (to Cl) and η = 0.97, with Vzz in 10²¹ V/m².", "No quadrupole coupling is given as a value, since the f shell may be partly filled, and this calculation can't be relied on for which of its orbitals are filled.", "No hyperfine field is given, since at Np it usually comes mostly from the 5f electrons' orbital moment, which needs spin–orbit coupling.", "The remaining notes are on the crystal's structure and ground state.", "The magnetic order is undecided, since the lowest states are too close to rank with confidence. The spins lie 7.8 Å or more apart and hardly couple, so they would be paramagnetic at all but the lowest temperatures.", "The electrons with a U may settle in several states, and this is the lowest that a search found in this cell."]}, "run_times": {"this_property": ["r²SCAN single point (20 atoms, 12 k-points, spin-polarised): 74 s on 4 vCPUs (Intel Xeon).", "r²SCAN single point (20 atoms, 60 k-points, spin-polarised): 61 s on 16 vCPUs (Intel Xeon).", "r²SCAN single point with electric field gradients (20 atoms, 60 k-points, spin-polarised, 800 eV cutoff): 4.7 min on 16 vCPUs (Intel Xeon).", "Together these used 97 vCPU-minutes."]}}